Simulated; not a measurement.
{"material": "amorphous SiO₂/largely crystalline HfO₂ with an oxide layer of 50% Mg and 50% Po, at 10.9×10¹⁴ cations/cm²", "family": "thinner and thicker dipole layers between amorphous silica and largely crystalline hafnia", "design": {"dopant": "Mg", "codopant": "Po", "share": 50, "cations": 12}, "added_cations_1e14_per_cm2": {"Mg": 5.44, "Po": 5.44}, "method": "Learned potentials made this structure. NEP89 quenched the two films, and PET-MAD relaxed them, and then, with every mass set to 25 u, melted the middle of the stack at 5000 K, held it at 3200 K for 4.5 ps, cooled it to 1400 K in 9 ps and then to 100 K, and relaxed it. r²SCAN at 500 eV (PAW, Γ point, dipole correction) then relaxed it for up to 12 steps, towards 0.12 eV/Å. Atoms tagged 0 stayed where the potentials put them, and those tagged 2 moved as one body. The undoped stacks' and crystalline oxides' values were calculated beforehand in the DFT code, with the same PAW files. A threshold shift is the vacuum step of a blank, which is the same stack with a layer of HfO₂, less this stack's. The blank's layer has as many cations as this one. What HSE06 adds to the blank is taken from a blank with eight. No cell was tested for whether bonds still join the silica to the hafnia.", "check_against_measurements": "At this dose the method failed its check. With La, Al and Y, mean shifts from the blank were 0.37 V off, where predicting no shift gives 0.29, though the three came out in the measured order. From the stack with no layer, which wasn't the check's zero, they were 0.20 V off. The measured values were interpolated or scaled from other doses, and the other elements and quantities are unchecked at this one. Measured with Mg alone, in other stacks: −0.2 V (Ritzenthaler et al., ICICDT 2015) and −0.5 V (Sato et al., VLSI Symposium 2008), both at unknown doses. No measured shift was compared for Po.", "limits": "There is no silicon channel, gate metal or fixed charge, and the layer was put at the interface by hand. The potentials have no explicit long-range electrostatics. PET-MAD's energies favour large dipoles more than r²SCAN's do, so it probably exaggerates differences between layers. The slab's free faces can set its gap. The melt's height is fixed by an assumed volume for each oxide, which the added thickness mostly repeats.", "note": "This is one small glass. Its step scatters from glass to glass by 0.6 to 1.2 V, depending on the layer, so only the mean of many is a prediction. A state's shares are as the DFT code divides it among the atoms, and another division would give other shares.", "zero_of_the_shifts": "The blank only adds HfO₂ to HfO₂, which should shift nothing, yet its vacuum step lies 0.41 ± 0.05 V from that of the stack with no layer, for an unknown cause. So the zero of these shifts is unsure by about that much, and those from the blank were mostly more negative than the measured ones.", "threshold_shift_of_all_cells_V": {"mean": -0.661, "standard_error": 0.072, "cells": 127, "mean_from_the_stack_with_no_layer": -0.252}, "r2SCAN": {"vacuum_step_hafnia_less_silica_eV": -0.984, "slab_gap_eV": 3.668, "highest_filled_state_shares": {"Si": 0.01, "O": 0.87, "Hf": 0.01, "Mg": 0.01, "Po": 0.11}, "lowest_empty_state_shares": {"Si": 0.01, "O": 0.49, "Hf": 0.04, "Mg": 0.01, "Po": 0.44}, "threshold_shift_V": -0.279, "largest_force_left_eV_per_angstrom": 0.239, "dopants": {"Mg": {"effective_coordination_number": 4.26, "oxygen_bond_angstrom": 2.015, "share_of_its_oxygens_on_Si": 0.32, "share_of_its_oxygens_on_Hf": 0.42}, "Po": {"effective_coordination_number": 3.79, "oxygen_bond_angstrom": 2.085, "share_of_its_oxygens_on_Si": 0.32, "share_of_its_oxygens_on_Hf": 0.26}}, "Si_O_Si_bridges": 42, "oxygens_on_one_Si": 12, "O_O_bonds": 0}, "structure_from_the_learned_potentials": {"cell_angstrom": [10.5, 10.5, 30.0], "elements": "Si Si O O Si O Si O Si Si O O O O O O Si O O Si O O Si O O O O O Si O O O O Si O O Si Si O O Si O Si Si O O Si Si O O O O O O Si O O O O O O O Si O O Si O Si Si O O Si O O O Hf Hf O Hf Hf O Hf Hf O O O O O O Hf O O O O O O O O O Hf Hf O O O Hf Hf O O O Hf O O O O Hf O Hf O O Hf Hf O Hf Hf Hf Hf O O O O O Hf O Hf O O O O O Hf O O O Hf O O Mg Po Po O O Mg Po O Po O Mg Po Mg O Po O O Mg O O O O O Mg O O O O", "tags": "101011110001111000100001101100000001100111100011101010011100011000010001112212221112122122111221222121121112122221211122121121211122221121211122111111111111111111111111111111", "positions_angstrom": [[9.562, 3.848, 17.712], [3.743, 7.962, 6.223], [1.391, 5.476, 14.664], [6.683, 7.696, 8.118], [9.272, 8.193, 12.3], [1.257, 7.739, 9.604], [4.539, 9.123, 13.688], [2.718, 5.623, 9.27], [7.82, 4.75, 7.276], [2.595, 2.684, 7.553], [5.491, 1.182, 6.39], [8.455, 6.986, 15.331], [4.317, 0.914, 10.702], [2.458, 1.902, 12.384], [6.216, 9.678, 10.283], [7.615, 5.301, 8.795], [2.109, 6.927, 8.533], [10.08, 1.79, 8.389], [6.245, 6.978, 10.486], [6.416, 6.373, 9.003], [4.412, 10.348, 8.352], [3.906, 3.559, 7.872], [4.159, 0.345, 6.815], [8.491, 0.387, 14.872], [4.228, 0.166, 13.262], [9.396, 4.462, 7.113], [4.951, 2.631, 12.537], [0.256, 1.107, 13.571], [6.806, 7.455, 6.506], [1.114, 6.364, 7.401], [6.284, 1.548, 8.886], [2.072, 2.208, 8.989], [2.573, 7.153, 5.371], [4.028, 4.717, 8.993], [5.128, 5.672, 8.34], [9.317, 2.347, 17.268], [0.009, 8.762, 9.42], [6.64, 1.864, 7.321], [7.368, 5.939, 6.251], [6.731, 4.443, 11.588], [0.836, 2.048, 12.39], [6.484, 4.077, 15.33], [10.018, 10.45, 14.45], [9.496, 8.738, 6.578], [3.752, 9.564, 5.923], [1.523, 3.654, 6.879], [3.982, 1.378, 12.22], [0.752, 1.293, 9.394], [4.434, 4.107, 10.421], [0.493, 5.216, 5.183], [8.45, 2.451, 20.792], [6.892, 3.44, 7.044], [7.636, 8.403, 12.227], [9.544, 8.254, 8.14], [1.056, 6.641, 5.809], [9.72, 8.757, 10.813], [0.776, 10.182, 9.156], [0.336, 1.545, 10.917], [3.296, 7.754, 7.788], [2.926, 1.389, 6.662], [8.011, 1.134, 6.923], [9.906, 9.13, 13.492], [5.2, 4.093, 11.861], [10.473, 7.84, 5.626], [5.292, 7.533, 5.891], [9.605, 1.288, 6.895], [10.063, 10.273, 6.513], [5.346, 0.369, 9.582], [0.107, 3.94, 6.175], [7.954, 8.522, 6.036], [10.096, 2.412, 5.787], [6.305, 8.394, 11.301], [5.745, 2.309, 21.119], [0.553, 7.564, 19.266], [1.905, 4.061, 23.0], [8.625, 0.56, 24.382], [6.88, 2.263, 19.363], [4.623, 7.566, 22.806], [3.378, 0.562, 24.391], [6.039, 2.312, 23.281], [8.171, 2.425, 12.735], [1.77, 9.314, 19.423], [1.827, 2.31, 19.232], [9.876, 4.064, 22.795], [0.509, 2.303, 21.004], [9.874, 0.563, 22.799], [4.674, 2.316, 24.758], [5.772, 9.299, 21.18], [4.624, 0.566, 22.803], [0.792, 5.812, 23.281], [0.258, 4.032, 18.941], [7.632, 9.512, 17.298], [8.503, 9.298, 20.805], [9.873, 7.564, 22.796], [1.904, 7.564, 23.001], [5.643, 8.878, 14.826], [9.922, 2.315, 24.756], [7.482, 9.313, 24.805], [7.481, 5.808, 24.81], [7.065, 9.389, 19.344], [6.039, 9.312, 23.283], [1.936, 2.513, 17.185], [2.845, 4.104, 19.242], [2.231, 2.313, 24.817], [9.601, 7.552, 20.649], [9.644, 0.604, 20.647], [3.258, 5.885, 20.958], [2.232, 9.313, 24.816], [3.129, 7.558, 19.123], [3.376, 7.563, 24.393], [7.154, 0.562, 22.99], [4.624, 4.07, 22.806], [1.904, 0.563, 23.003], [6.528, 6.353, 17.067], [0.791, 2.312, 23.285], [8.308, 7.483, 18.996], [6.913, 5.874, 19.334], [5.786, 5.886, 21.118], [9.923, 9.309, 24.756], [8.628, 7.559, 24.382], [9.577, 4.092, 20.706], [7.48, 2.31, 24.804], [4.314, 0.552, 20.695], [4.474, 7.623, 20.739], [0.79, 9.312, 23.284], [1.853, 5.882, 19.488], [7.154, 4.062, 22.991], [8.296, 4.264, 18.727], [8.495, 4.752, 13.867], [0.505, 9.379, 21.13], [7.15, 7.56, 22.998], [3.376, 4.062, 24.392], [9.923, 5.81, 24.753], [8.627, 4.06, 24.38], [0.504, 5.726, 21.106], [5.786, 7.658, 19.197], [4.674, 5.813, 24.767], [8.237, 0.653, 19.148], [2.231, 5.813, 24.812], [4.33, 4.07, 20.706], [2.891, 0.558, 19.097], [8.429, 5.777, 20.819], [4.676, 9.315, 24.762], [6.037, 5.81, 23.289], [2.206, 6.009, 17.386], [6.368, 2.193, 17.414], [9.381, 0.414, 17.376], [6.579, 6.113, 15.017], [8.032, 2.641, 14.781], [3.211, 9.3, 20.904], [3.949, 6.059, 15.25], [6.753, 10.215, 15.634], [3.496, 7.54, 16.949], [3.143, 8.381, 14.174], [2.881, 6.293, 13.537], [4.044, 0.64, 16.221], [1.536, 4.415, 16.369], [8.809, 4.25, 11.941], [2.093, 0.486, 16.58], [9.737, 6.685, 12.598], [4.835, 2.462, 16.152], [5.719, 0.489, 19.272], [6.218, 1.548, 14.882], [9.937, 5.932, 14.561], [0.354, 0.396, 18.968], [5.75, 4.129, 19.263], [4.596, 5.171, 12.911], [3.247, 2.304, 20.842], [10.046, 4.782, 16.509], [8.137, 7.657, 17.073], [0.316, 3.555, 12.593], [5.012, 8.383, 12.29], [2.156, 9.063, 17.297], [0.26, 10.403, 15.892]]}, "structure_after_r2SCAN": {"cell_angstrom": [10.5, 10.5, 30.0], "elements": "Si Si O O Si O Si O Si Si O O O O O O Si O O Si O O Si O O O O O Si O O O O Si O O Si Si O O Si O Si Si O O Si Si O O O O O O Si O O O O O O O Si O O Si O Si Si O O Si O O O Hf Hf O Hf Hf O Hf Hf O O O O O O Hf O O O O O O O O O Hf Hf O O O Hf Hf O O O Hf O O O O Hf O Hf O O Hf Hf O Hf Hf Hf Hf O O O O O Hf O Hf O O O O O Hf O O O Hf O O Mg Po Po O O Mg Po O Po O Mg Po Mg O Po O O Mg O O O O O Mg O O O O", "tags": "101011110001111000100001101100000001100111100011101010011100011000010001112212221112122122111221222121121112122221211122121121211122221121211122111111111111111111111111111111", "positions_angstrom": [[9.618, 4.224, 17.405], [3.743, 7.962, 6.223], [1.552, 5.579, 14.37], [6.683, 7.696, 8.118], [9.339, 8.424, 12.21], [1.246, 7.74, 9.605], [4.58, 9.314, 13.699], [2.722, 5.626, 9.288], [7.82, 4.75, 7.276], [2.595, 2.684, 7.553], [5.491, 1.182, 6.39], [8.594, 7.318, 15.052], [4.252, 0.99, 10.61], [2.535, 2.132, 12.309], [6.163, 9.722, 10.327], [7.615, 5.301, 8.795], [2.109, 6.927, 8.533], [10.08, 1.79, 8.389], [6.214, 7.031, 10.474], [6.416, 6.373, 9.003], [4.412, 10.348, 8.352], [3.906, 3.559, 7.872], [4.159, 0.345, 6.815], [8.537, 0.686, 14.662], [4.238, 0.28, 13.135], [9.396, 4.462, 7.113], [5.11, 2.641, 12.418], [0.312, 1.509, 13.523], [6.806, 7.455, 6.506], [1.114, 6.364, 7.401], [6.284, 1.548, 8.886], [2.072, 2.208, 8.989], [2.573, 7.153, 5.371], [4.028, 4.717, 8.993], [5.128, 5.672, 8.34], [9.341, 2.748, 16.867], [0.038, 8.803, 9.364], [6.64, 1.864, 7.321], [7.368, 5.939, 6.251], [6.722, 4.712, 11.728], [0.912, 2.251, 12.211], [6.642, 4.42, 15.074], [10.069, 10.767, 14.284], [9.496, 8.738, 6.578], [3.752, 9.564, 5.923], [1.523, 3.654, 6.879], [4.011, 1.505, 12.117], [0.781, 1.262, 9.349], [4.535, 4.081, 10.358], [0.493, 5.216, 5.183], [8.529, 2.891, 20.5], [6.892, 3.44, 7.044], [7.672, 8.467, 12.188], [9.544, 8.254, 8.14], [1.056, 6.641, 5.809], [9.689, 8.963, 10.7], [0.861, 10.172, 9.02], [0.427, 1.422, 10.894], [3.296, 7.754, 7.788], [2.926, 1.389, 6.662], [8.011, 1.134, 6.923], [9.976, 9.477, 13.296], [5.234, 4.148, 11.822], [10.473, 7.84, 5.626], [5.292, 7.533, 5.891], [9.605, 1.288, 6.895], [10.063, 10.273, 6.513], [5.325, 0.398, 9.572], [0.107, 3.94, 6.175], [7.954, 8.522, 6.036], [10.096, 2.412, 5.787], [6.305, 8.431, 11.314], [5.824, 2.753, 20.812], [0.63, 8.024, 18.96], [1.992, 4.511, 22.693], [8.712, 1.01, 24.075], [6.947, 2.695, 19.072], [4.711, 8.015, 22.5], [3.465, 1.012, 24.084], [6.126, 2.761, 22.974], [8.309, 2.63, 12.47], [1.874, 9.76, 19.15], [1.917, 2.746, 18.975], [9.963, 4.514, 22.489], [0.601, 2.746, 20.728], [9.962, 1.013, 22.493], [4.761, 2.765, 24.451], [5.868, 9.734, 20.87], [4.711, 1.016, 22.497], [0.879, 6.262, 22.975], [0.304, 4.34, 18.621], [7.75, 9.896, 17.049], [8.601, 9.732, 20.512], [9.96, 8.013, 22.49], [1.992, 8.014, 22.695], [5.743, 9.148, 14.785], [10.01, 2.764, 24.449], [7.57, 9.763, 24.499], [7.569, 6.258, 24.504], [7.152, 9.808, 19.078], [6.126, 9.762, 22.977], [2.049, 2.905, 16.906], [2.91, 4.572, 18.921], [2.319, 2.762, 24.51], [9.693, 7.976, 20.35], [9.729, 1.047, 20.36], [3.343, 6.33, 20.671], [2.32, 9.763, 24.509], [3.204, 8.014, 18.852], [3.464, 8.012, 24.086], [7.241, 1.012, 22.683], [4.711, 4.519, 22.499], [1.991, 1.012, 22.696], [6.72, 6.703, 16.829], [0.879, 2.762, 22.978], [8.402, 7.905, 18.722], [6.999, 6.298, 19.03], [5.87, 6.33, 20.804], [10.011, 9.758, 24.449], [8.715, 8.008, 24.076], [9.662, 4.517, 20.415], [7.568, 2.76, 24.498], [4.402, 0.997, 20.401], [4.564, 8.067, 20.434], [0.878, 9.761, 22.978], [1.964, 6.37, 19.185], [7.242, 4.512, 22.684], [8.363, 4.652, 18.407], [8.744, 4.957, 13.648], [0.594, 9.834, 20.826], [7.238, 8.01, 22.691], [3.464, 4.512, 24.086], [10.01, 6.259, 24.446], [8.714, 4.509, 24.074], [0.595, 6.158, 20.768], [5.864, 8.093, 18.873], [4.761, 6.263, 24.461], [8.318, 1.095, 18.863], [2.318, 6.263, 24.506], [4.408, 4.529, 20.402], [2.984, 1.002, 18.819], [8.517, 6.19, 20.511], [4.763, 9.764, 24.455], [6.124, 6.26, 22.982], [2.249, 6.499, 17.049], [6.403, 2.586, 17.119], [9.446, 0.807, 17.149], [6.734, 6.441, 14.824], [8.129, 2.908, 14.546], [3.307, 9.749, 20.629], [4.17, 6.355, 15.055], [6.808, 10.584, 15.47], [3.554, 8.028, 16.611], [3.199, 8.662, 14.338], [3.028, 6.489, 13.398], [4.096, 1.01, 15.958], [1.653, 4.771, 16.192], [8.876, 4.451, 11.735], [2.14, 0.908, 16.346], [9.939, 6.973, 12.478], [4.906, 2.801, 15.838], [5.805, 0.913, 18.982], [6.299, 1.856, 14.637], [10.091, 6.192, 14.368], [0.444, 0.874, 18.682], [5.821, 4.561, 18.954], [4.318, 5.032, 12.821], [3.334, 2.767, 20.54], [10.152, 5.186, 16.244], [8.311, 8.058, 16.793], [0.409, 3.773, 12.093], [5.036, 8.398, 12.373], [2.259, 9.521, 17.043], [0.295, 10.699, 15.722]]}, "run_times": ["melt and quench of 2 cells with the learned potential PET-MAD, 64 runs (174 atoms): 2,159 to 5,844 s each on 4 vCPUs (AMD EPYC, Intel Xeon).", "r²SCAN relaxation, 128 runs (174 atoms): 508 to 2,954 s each on 16 vCPUs (AMD EPYC, Intel Xeon).", "HSE06 single point, 4 runs (174 atoms): 959 to 1,443 s each on 16 vCPUs (AMD EPYC)."]}